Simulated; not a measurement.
{"formula": "La4RuAg", "space_group": "F-43m", "property": "Bader charges", "method": {"name": "r²SCAN, with Bader's analysis of the density", "program": "our DFT code", "known_error": "In our tests on over 100 crystals, our DFT code's and VASP's mean charges of an element differed by 0.01 e in the median, and by about 0.3 e at most, in perchlorates, where our DFT code's match a calculation with all the electrons."}, "notes": ["Sites are numbered by element in the order of the structure's list, and are given only where an element's atoms differ by 0.05 e or more.", "A Bader charge is not an oxidation state: in a salt it's usually smaller, and in an alloy it also counts how the atoms share the space.", "Our own script averages the atoms' charges, and gives any maximum of the density on a bond between two like atoms of a non-metal or metalloid to those atoms.", "Electrons between the atoms, as in an electride, count as an atom's unless the density has a maximum there."], "structure": {"cell": {"a": 14.079}, "sites": [["La", "16e", 0.0982, 0.0982, 0.0982], ["La", "24f", 0.3091, 0, 0], ["La", "24g", 0.5612, 0.25, 0.25], ["Ru", "16e", 0.8862, 0.8862, 0.8862], ["Ag", "16e", 0.3281, 0.3281, 0.3281]], "relaxed_in": "r²SCAN", "starting_structure": "a calculated one from the Alexandria database"}, "values": {"mean_charges_e": {"La": 0.78, "Ru": -1.91, "Ag": -1.17}, "charges_of_unlike_sites_e": {"La1": 1.03, "La2": 0.62, "La3": 0.77}, "mean_basin_volumes_Å3": {"La": 28.4, "Ru": 28.9, "Ag": 31.4}, "electrons_outside_the_atoms_per_formula_unit": 0.04}, "ground_state": {"method": "r²SCAN", "program": "our DFT code", "energy_above_hull_meV_per_atom": 19, "magnetic_order": "none"}, "notes_on_the_results": {"notes": ["The density has maxima away from the nuclei, whose 0.04 electrons per formula unit belong to no atom."]}, "run_times": {"this_property": ["Our DFT code, r²SCAN single point with Bader charges (24 atoms, 5×5×5 k-mesh): 1.9 min on 4 vCPUs (Intel Xeon)."]}}